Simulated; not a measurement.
{"formula": "SbS2", "space_group": "C2/m", "property": "Seebeck coefficient against doping and temperature", "of": {"carriers": "electrons"}, "method": {"name": "Boltzmann equation at a constant relaxation time, on r²SCAN's bands with spin–orbit coupling and without rVV10", "program": "The DFT code and BoltzTraP2 26.3.1", "known_error": "In our only tests with gaps over 1 eV in r²SCAN, on three oxides and TiCoSb, whose gaps reach 2.2 eV, it fell short of all 14 measured coefficients, typically by a third. Our checks add no k-points between the lines that a note describes, so a value can occasionally be off by several times what they show, above all where many bands cross near an edge, as in a supercell."}, "notes": ["Each mass is that of one parabolic band with as many electrons and the same conductivity or Seebeck coefficient.", "The values without an axis are for grains of all orientations side by side. In so low a symmetry the axes are the conductivity's principal ones, which are found anew at each doping and temperature.", "While one sign of carrier conducts, the coefficient depends on how the relaxation time changes with energy, and not on its length. The second set of values has scattering in proportion to the density of states, which in doped crystals missed measurements by more, nearly always falling short, and sometimes had the wrong sign.", "The highest power factor is sought among the dopings of 10¹⁷ to 10²¹ per cm³ that give the coefficient the carriers' own sign, and leave the Fermi level within 0.5 eV of the gap.", "Doping only moves the Fermi level in the static crystal's bands, which is crude at 10²¹ per cm³. Phonon drag and polarons are left out, and whether the crystal can be so doped or so heated isn't calculated.", "The remaining notes are on the crystal's structure and ground state.", "The gap in r²SCAN+rVV10 is typically 20 to 30% too narrow, by our tests."], "structure": {"cell": {"a": 15.302, "b": 3.91, "c": 11.586, "beta": 124.03}, "sites": [["Sb", "4i", 0.1174, 0, 0.4148], ["Sb", "4i", 0.1868, 0, 0.0783], ["S", "4i", 0.168, 0, 0.8527], ["S", "4i", 0.2874, 0, 0.6442], ["S", "4i", 0.4187, 0, 0.4486], ["S", "4i", 0.4686, 0, 0.0597]], "relaxed_in": "r²SCAN+rVV10", "starting_structure": "a calculated one from the Open Quantum Materials Database"}, "values": {"net_doping_per_cm3": [1e+18, 1e+19, 1e+20, 1e+21], "seebeck_coefficient_microvolt_per_K": {"300 K": [-536, -338, -146, -38], "600 K": [-602, -403, -207, -65], "900 K": [-643, -449, -254, -94]}, "seebeck_coefficient_with_scattering_by_density_of_states_microvolt_per_K": {"300 K": [-514, -318, -138, 42], "600 K": [-581, -383, -186, 20], "900 K": [-607, -412, -213, -13]}, "seebeck_coefficient_by_axis_microvolt_per_K": {"best conducting": {"300 K": [-538, -340, -148, -33], "600 K": [-603, -405, -208, -58], "900 K": [-642, -448, -251, -84]}, "second": {"300 K": [-548, -349, -153, -39], "600 K": [-607, -409, -211, -69], "900 K": [-643, -454, -259, -101]}, "third": {"300 K": [-500, -302, -109, -89], "600 K": [-570, -372, -180, -126], "900 K": [-644, -449, -262, -154]}}, "conductivity_over_relaxation_time_1e18_per_ohm_m_s": {"300 K": [0.051, 0.51, 5.0, 36], "600 K": [0.048, 0.47, 4.6, 33], "900 K": [0.042, 0.42, 4.0, 29]}, "conductivity_over_relaxation_time_by_axis_1e18_per_ohm_m_s": {"best conducting": {"300 K": [0.1, 1.0, 10, 74], "600 K": [0.098, 0.98, 9.6, 67], "900 K": [0.086, 0.86, 8.3, 58]}, "second": {"300 K": [0.034, 0.34, 3.6, 26], "600 K": [0.034, 0.34, 3.4, 24], "900 K": [0.031, 0.3, 3.0, 22]}, "third": {"300 K": [0.016, 0.15, 1.2, 6.2], "600 K": [0.011, 0.11, 0.94, 6.5], "900 K": [0.0087, 0.086, 0.81, 6.6]}}, "undoped_seebeck_coefficient_microvolt_per_K": {"600 K": 100, "900 K": 44}, "undoped_seebeck_coefficient_with_scattering_by_density_of_states_microvolt_per_K": {"600 K": 119, "900 K": -81}, "undoped_seebeck_coefficient_by_axis_microvolt_per_K": {"best conducting": {"600 K": -140, "900 K": -124}, "second": {"600 K": 537, "900 K": 346}, "third": {"600 K": -381, "900 K": -209}}, "undoped_conductivity_over_relaxation_time_1e18_per_ohm_m_s": {"600 K": 3.6e-05, "900 K": 0.0042}, "undoped_conductivity_over_relaxation_time_by_axis_1e18_per_ohm_m_s": {"best conducting": {"600 K": 6.1e-05, "900 K": 0.0073}, "second": {"600 K": 4e-05, "900 K": 0.0046}, "third": {"600 K": 5.7e-06, "900 K": 0.00068}}, "undoped_carriers_of_each_sign_per_cm3": {"600 K": 350000000000000.0, "900 K": 4.9e+16}, "fermi_level_above_the_conduction_band_bottom_eV": {"300 K": [-0.1, -0.04, 0.04, 0.28], "600 K": [-0.25, -0.13, 0.01, 0.25], "900 K": [-0.42, -0.24, -0.05, 0.22]}, "conductivity_mass_in_electron_masses": {"300 K": [0.55, 0.55, 0.56, 0.79], "600 K": [0.59, 0.59, 0.61, 0.86], "900 K": [0.68, 0.68, 0.7, 0.98]}, "seebeck_mass_in_electron_masses": {"300 K": [1.4, 1.4, 1.3, 1.3], "600 K": [1.2, 1.1, 1.1, 1.1], "900 K": [1.1, 1.1, 1.1, 1.1]}, "highest_power_factor_over_relaxation_time_1e10_W_per_m_K2_s": {"300 K": 11, "600 K": 21, "900 K": 31}, "doping_at_that_power_factor_per_cm3": {"300 K": 8e+19, "600 K": 2e+20, "900 K": 3e+20}, "seebeck_coefficient_at_that_power_factor_microvolt_per_K": {"300 K": -165, "600 K": -169, "900 K": -166}, "gap_of_these_bands_eV": 1.31}, "ground_state": {"method": "r²SCAN+rVV10", "program": "dft", "energy_above_hull_meV_per_atom": 7, "magnetic_order": "none"}, "notes_on_the_results": {"notes": ["The bands have a gap of 1.31 eV, against a gap of 1.33 eV without spin–orbit coupling.", "Within 0.3 eV of their bottom, the conduction bands have minima at the zone-boundary point k = (1, 0, 0) (one valley), at a point near k = (0.58, 0, −0.23) (2 valleys), at a point near k = (0.78, 0.22, −0.41) (4 valleys, 0.24 eV higher) and at a point near k = (0.81, 0, −0.1) (2 valleys, 0.24 eV higher). Here k is in the reciprocal axes of the conventional cell. Valleys with a barrier of under 15 meV between them count as one. Where two bands cross, the interpolation can make the crossing look like a valley.", "The sums count the calculated bands' states within 1.2 eV of the band edges, with BoltzTraP2's limit on the Fermi function's argument (fd._FD_XMAX) set to 60. For the second set, our script finds the mean squared velocity at each energy in bins of 0.005 meV, on up to eight randomly shifted k-meshes.", "BoltzTraP2 interpolated the bands from 892 k-points that symmetry leaves distinct, and misses further points near the edges by about 1 meV. The crystal's lattice planes lie up to 9.6 Å apart, so each k-point near a band edge was put on a line of 12 across the zone, at right angles to those planes. As a check, the sums were repeated with lines of half as many, and with a Fourier series that is smoother from one line to the next, each time with other random shifts. That changes the given tables of Seebeck coefficients and conductivities by 2% or less, with a coefficient's size taken as at least 86 μV/K and at most 500.", "The undoped values hang on the gap, and the coefficient above all on the assumption that electrons and holes have the same relaxation time. At 900 K the two sets disagree even in its sign, so the bands alone don't settle it. At 600 and 900 K they hold only for a perfect crystal, since a real one's defects can outnumber so few carriers. At 300 K so few carriers cross the gap that they aren't given."]}, "run_times": {"this_property": ["r²SCAN single point, 2 runs (12 atoms): 7 s (36 k-points) and 11 s (144 k-points) on 4 vCPUs (AMD EPYC).", "r²SCAN single point with band energies (12 atoms, 36 k-points, bands at 99 k-points): 7 s on 16 vCPUs (AMD EPYC).", "r²SCAN single point with band energies, 3 runs (12 atoms, 36 k-points): from 12 s (bands at 29 k-points) to 15 s (bands at 49 k-points) on 4 vCPUs (AMD EPYC), summing to 41 s.", "r²SCAN+SOC single point with band energies, 3 runs (12 atoms, 36 k-points): from 15 s (bands at 43 k-points) to 48 s (bands at 264 k-points) on 16 vCPUs (AMD EPYC), summing to 1.8 min.", "r²SCAN+SOC single point with band energies, 2 runs (12 atoms, 36 k-points): 90 s (bands at 212 k-points) and 99 s (bands at 211 k-points) on 16 vCPUs (Intel Xeon).", "BoltzTraP2, band interpolation and Boltzmann transport, 3 runs (12 atoms, 11 bands): from 14 s (637 irreducible k-points) to 17 s (892 irreducible k-points) on 4 vCPUs (AMD EPYC), summing to 46 s.", "BoltzTraP2, band interpolation and search for valleys (12 atoms, 11 bands, 475 irreducible k-points): 4 s on 4 vCPUs (AMD EPYC).", "Together these used 89 vCPU-minutes."]}}